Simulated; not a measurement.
{"formula": "AgZnAlF6", "space_group": "P-31c", "property": "point defect", "of": {"defect": "Sr on Ag's site"}, "method": {"name": "r²SCAN supercell at one k-point, searched from several starting structures in PBEsol, corrected for its size, and set against HSE06's band edges", "program": "VASP 6.6.1, with our DFT code for the band edges and the permittivity, and pydefect 0.10.1 for the correction"}, "notes": ["Charges from +1 to −1 were calculated, in a supercell of 72 atoms whose images lie 10.2 Å apart. There, at one mean-value k-point, away from Γ, VASP relaxed nine defect structures with PBEsol, and then, with r²SCAN, the best at each charge that the defect held. A relaxation stops, often at its first step in the second functional, once it is predicted to gain under 4 meV more in the first or 8 meV in the second, and that gain is counted. One that runs out of steps may have up to 50 meV left. The size correction (after Kumagai and Oba) uses a static permittivity of 5.9 to 6.0 by axis.", "The remaining notes are on the crystal's structure and ground state.", "r²SCAN puts Cu's and Ag's filled d levels too high, so such a compound's gap is typically 1 to 2 eV too narrow, and can close."], "caution": "Some of these results are doubtful; see the notes after them.", "values": {"host_band_gap_eV": 4.65, "stable_charges": [1, 0], "further_charges_may_be_stable": true, "transition_levels": [{"charges": "+1/0", "above_valence_band_eV": null, "below_conduction_band_eV": null}], "formation_energy_with_fermi_level_at_valence_band_top_eV": {"+1": -1.24, "0": null}, "formation_energy_with_fermi_level_in_mid_gap_eV": 1.08, "growth_for_these_energies": {"favours_the_defect": "most", "chemical_potentials_from_elements_at_0_K_eV": {"Sr": -8.24, "Ag": -0.1}, "in_equilibrium_with": ["the phases into which the crystal would decompose, in its place", "solid AlF₃ from the Materials Project", "solid Ag₂AlF₅ from Alexandria", "solid Ag₂F from the Materials Project", "solid SrAlF₅ from the Materials Project"]}, "unpaired_electrons": {"+1": 0, "0": 1}}, "structure": {"cell": {"a": 5.159, "c": 10.248}, "sites": [["Ag", "2b", 0, 0, 0], ["Zn", "2c", "1/3", "2/3", 0.25], ["Al", "2d", "2/3", "1/3", 0.25], ["F", "12i", 0.0313, 0.3894, 0.6501]], "relaxed_in": "r²SCAN", "starting_structure": "a calculated one from the Alexandria database"}, "ground_state": {"method": "r²SCAN", "program": "our DFT code", "energy_above_hull_meV_per_atom": 32, "magnetic_order": "none"}, "notes_on_the_results": {"notes": ["Aligned by the mean electrostatic potential, HSE06's valence-band top lies 1.14 eV below r²SCAN's, and its conduction-band bottom 0.56 eV above r²SCAN's, whose gap is 2.94 eV with the supercell's settings. Unless it is said below, a deep level stays put while those edges move, so its depth changes by that edge's shift.", "It isn't known whether the defect can turn negative.", "At a charge of +1, it has 6 F at 2.45 Å, where Ag had 6 F at 2.47 Å. At a charge of 0 the defect has the localised electron. 40% of its orbital is on one Zn. The Zn's 6 bonds to F, of 2.01 to 2.08 Å, lengthen by between 0.13 and 0.18 Å.", "These energies put the crystal 32 meV per atom above its competing phases of other formulas, so it is taken as level with them, which narrows the chemical potentials' range or fixes them.", "The following capture's numbers are only for information, and aren't settled, since the energy of one of its two charges isn't. At a charge of 0 the defect can capture a hole from the valence-band top, which frees 4.50 eV. The atoms then move, by 2.4 amu^½ Å in mass-weighted distance, and give 1.39 eV to phonons, so the emission peaks at 3.10 eV. Of that relaxation, 0.47 eV is the correction for the cell's size, mostly for the ions' polarisation beyond it. The motion and its forces are only those within the cell. By the forces that set off that motion, the phonons' mean energy is 49 meV, and so the Huang–Rhys factor is 28. That makes the band 0.62 eV wide at half its height in the cold, and 0.72 eV at 300 K. The two states' parabolas cross 1.7 eV up, which is the classical barrier to capture without light. Any error in HSE06's gap passes into these energies.", "At a charge of −1 the extra electrons spread widely from each of the search's usual starting structures that settled in PBEsol, whose conduction band lies too low. So three distorted starting structures were relaxed again at a k-point where that band lies 0.96 eV higher. None gave a settled structure with those electrons localised in the gap. A DX centre isn't ruled out.", "At a charge of 0 the electron is loosely trapped. In our tests such ones came out up to 1.1 eV deeper than in HSE06, so that charge's energy and levels aren't settled.", "These numbers aren't settled, and are only for information. With the Fermi level at the valence-band top, the formation energy came out at 3.26 eV at a charge of 0. A localised carrier's energy is from an orbital of the distorted cell without it, and moves with its band edge from r²SCAN to HSE06. Counted from the valence-band top, the runs put the level (+1/0) at 4.50 eV.", "F₂ is taken as no richer than at 1000 K and 1 bar, and all else is at 0 K. With the Fermi level less than 1.24 eV above the valence-band top its energy is below zero, so it would form until it had pushed the Fermi level back.", "Only the nearest neighbours are listed, so longer bonds may be left out. HSE06 often makes so wide a gap too narrow, by a few tenths of an eV or, in the widest, by over 2 eV, so levels may lie further from one edge or both than is given, and one just inside the true gap may be missed. The edges' error also passes into the formation energies of charged states, and of those with a shallow or localised carrier."], "on_the_method": {"known_error": "Twenty donors' levels were 0.15 eV from measured ones on average, but the seven deeper than 0.1 eV were 0.4 off and the worst 1.4; formation energies were 0.5 eV off for Schottky and Frenkel pairs, nearly all in halides, and a like calculation of neutral oxygen vacancies was 0.8 eV off."}}, "run_times": {"this_property": ["Our DFT code, r²SCAN single point, 2 runs (18 atoms): 7 s (48 k-points) and 13 s (196 k-points) on 4 vCPUs (AMD EPYC).", "Our DFT code, HSE06 single point with band energies (18 atoms, 32 k-points, bands at 2 k-points): 34 s on 16 vCPUs (Intel Xeon).", "Our DFT code, r²SCAN single point with band energies (18 atoms, 108 k-points, bands at 4 k-points): 12 s on 4 vCPUs (AMD EPYC).", "Our DFT code, r²SCAN DFPT Γ-point phonons, permittivity and Born charges with their ground state (18 atoms, 48 k-points, further k-points of its own for the field's response): 45 s on 16 vCPUs (AMD EPYC).", "pydefect, finite-size charge corrections, 11 runs: 2 to 3 s each on 4 vCPUs (AMD EPYC), summing to 28 s.", "Its runs, timed or not, include those on the perfect crystal, and any on an element, but not those behind its hull of competing phases."]}}